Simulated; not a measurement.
{"material": "monolayer MoSSe (Se side down) on NbC(100)", "family": "contacts to monolayer semiconductors", "design": {"channel": "Se-down-MoSSe", "contact": "NbC", "face": null}, "system": "monolayer MoSSe (Se side down) on NbC(100)", "channel": "MoSSe (Se side down)", "contact": "NbC", "contact_structure": "rock salt", "contact_face": "(100)", "method": "One unstrained sheet on a slab of the contact, relaxed in r²SCAN+rVV10 by our DFT code, with 0.1 eV of Gaussian smearing, from a structure that the learned potential PET-MAD had chosen and relaxed. The free sheet's HSE06 band edges, with spin–orbit shifts from r²SCAN in VASP, are placed by the electrostatic potential at the sheet's innermost atoms. The values are the cells' weighted mean.", "check_against_measurements": {"summary": "Against published spectra of 18 monolayers on clean conductors (such as those of Bruix et al.), hole barriers were 0.20 eV off (root mean square, and 0.64 at worst), and the change from one channel to another 0.13 eV off, while three monolayer transistors' electron barriers (Xing et al. and Liu et al.) were 0.16 to 0.63 eV under the calculated ones. The change from one contact to another is much less sure: in those spectra it was 0.23 eV off, no better than predicting no change (0.20), and in devices, mostly of thicker flakes that were calculated as one sheet, it was 0.34 eV off against 0.42, a gain that rests on one laboratory's series, with only 5 of 14 large calculated changes measured at half their size or more. One more measured contact gave no result, as its relaxation didn't settle. A later comparison, with one spectrum each of MoSSe, WSSe, PtTe₂, phosphorene, arsenene and PbI₂ (such as that of Sakano et al.), was worse: their hole barriers were 0.38 eV off (0.73 for phosphorene), and a change of channel 0.41 eV, against 0.73 for predicting none. Beyond those, only the dichalcogenides of Mo and W, PtSe₂, InSe and GaSe were compared. The other properties, the metallic compounds and most of the other contacts weren't.", "properties": {"electron barrier": {"bar": "missed, with an error of 0.23 eV in a change of contact in spectra, against 0.20 for predicting no change, though it met the bar in devices and, over all the spectra, for a change of channel", "least_change_taken_as_resolved": "0.45 eV"}, "hole barrier": {"bar": "missed, with an error of 0.23 eV in a change of contact in spectra, against 0.20 for predicting no change, though it met the bar in devices and, over all the spectra, for a change of channel", "least_change_taken_as_resolved": "0.45 eV"}}, "failed": {"a barrier's change between two contacts, against spectra": "an error in a change of 0.23 eV, against a bar of 0.40 and 0.20 for predicting no change, though it beat that against devices"}}, "limits": "This is an ideal, clean and static contact to an undoped sheet, unlike a metal that is evaporated straight onto one. The free sheet's edges are moved rigidly, which leaves out the contact's screening of the gap and the mixing of their states. Barriers read from transistors can be far lower. Only pure Fe, Co and Ni have spin, and no charge density wave is looked for, though a contact's free top layer can relax into one. The sheet can shift one thin slab's work function by up to about 0.3 eV.", "notes": ["its edges are moved with the potential at its middle, so once carriers enter a band that lies on one side, the barriers can be off by about 0.3 eV"], "caution": "Some of these results are doubtful; see the notes after them.", "definitions": "The electron barrier is the sheet's conduction edge less the Fermi level, and the hole barrier the Fermi level less its valence edge. The spacing is between the two facing planes of atoms. The work of separation parts the two without letting either relax.", "free_sheet": {"structure": "Janus 2H", "lattice_A": [3.237, 3.237], "ionisation_energy_eV": 5.588, "electron_affinity_eV": 3.641}, "values": {"electron_barrier_eV": 0.372, "hole_barrier_eV": 1.575, "work_function_of_slab_underside_eV": 3.744, "vacuum_level_change_on_adding_sheet_eV": 1.009, "rigid_work_of_separation_J_per_m2": 0.648, "spacing_between_outer_planes_A": 3.081}, "cells": [{"contact_thickness": "4 planes", "contact_strains": [0.0229, 0.0125], "area_A2": 72.58, "weight": 0.5, "values": {"electron_barrier_eV": 0.363, "hole_barrier_eV": 1.585, "work_function_of_slab_underside_eV": 3.704, "vacuum_level_change_on_adding_sheet_eV": 1.041, "rigid_work_of_separation_J_per_m2": 0.622, "spacing_between_outer_planes_A": 3.116}, "largest_force_eV_per_A": 0.01, "structure_from_learned_potential": {"cell_A": [[3.237, 0.0, 0.0], [0.0, 22.424, 0.0], [0.0, 0.0, 27.483]], "symbols": ["Mo", "S", "Se", "Mo", "S", "Se", "Mo", "S", "Se", "Mo", "S", "Se", "Mo", "S", "Se", "Mo", "S", "Se", "Mo", "S", "Se", "Mo", "S", "Se", "Nb", "Nb", "Nb", "Nb", "Nb", "Nb", "Nb", "C", "C", "C", "C", "C", "C", "C", "Nb", "Nb", "Nb", "Nb", "Nb", "Nb", "Nb", "C", "C", "C", "C", "C", "C", "C", "Nb", "Nb", "Nb", "Nb", "Nb", "Nb", "Nb", "C", "C", "C", "C", "C", "C", "C", "Nb", "Nb", "Nb", "Nb", "Nb", "Nb", "Nb", "C", "C", "C", "C", "C", "C", "C"], "positions_A": [[2.495, 12.136, 18.943], [2.498, 14.053, 20.416], [2.506, 13.94, 17.199], [4.117, 14.93, 18.843], [4.109, 16.87, 20.283], [4.102, 16.712, 17.069], [2.491, 17.731, 18.703], [2.499, 19.654, 20.162], [2.513, 19.542, 16.943], [4.119, 20.54, 18.6], [4.104, 22.418, 20.122], [4.091, 22.416, 16.907], [2.484, 23.36, 18.594], [2.499, 25.184, 20.181], [2.512, 25.29, 16.962], [4.12, 26.172, 18.683], [4.106, 27.965, 20.311], [4.101, 28.122, 17.099], [2.487, 28.973, 18.825], [2.498, 30.782, 20.438], [2.506, 30.897, 17.222], [4.119, 31.766, 18.934], [4.113, 33.628, 20.483], [4.112, 33.633, 17.27], [-0.027, 19.225, 13.6], [0.017, 16.023, 13.598], [-0.008, 12.818, 13.6], [-0.009, 9.608, 13.6], [0.018, 6.403, 13.598], [-0.027, 3.2, 13.6], [0.028, 0.0, 13.599], [1.615, 20.823, 13.781], [1.62, 17.624, 13.787], [1.611, 14.42, 13.796], [1.621, 11.21, 13.798], [1.611, 8.0, 13.798], [1.62, 4.796, 13.79], [1.615, 1.598, 13.783], [1.618, 20.822, 11.467], [1.618, 17.619, 11.467], [1.618, 14.416, 11.467], [1.618, 11.212, 11.467], [1.618, 8.009, 11.467], [1.618, 4.805, 11.467], [1.618, 1.602, 11.467], [0.0, 0.0, 11.548], [0.0, 19.221, 11.548], [0.0, 16.017, 11.548], [0.0, 12.814, 11.548], [0.0, 9.61, 11.548], [0.0, 6.407, 11.548], [0.0, 3.204, 11.548], [0.0, 0.0, 9.334], [0.0, 19.221, 9.334], [0.0, 16.017, 9.334], [0.0, 12.814, 9.334], [0.0, 9.61, 9.334], [0.0, 6.407, 9.334], [0.0, 3.204, 9.334], [1.618, 1.602, 9.241], [1.618, 20.822, 9.241], [1.618, 17.619, 9.241], [1.618, 14.416, 9.241], [1.618, 11.212, 9.241], [1.618, 8.009, 9.241], [1.618, 4.805, 9.241], [1.618, 1.602, 7.197], [1.618, 20.822, 7.197], [1.618, 17.619, 7.197], [1.618, 14.416, 7.197], [1.618, 11.212, 7.197], [1.618, 8.009, 7.197], [1.618, 4.805, 7.197], [0.0, 3.204, 7.0], [0.0, 0.0, 7.0], [0.0, 19.221, 7.0], [0.0, 16.017, 7.0], [0.0, 12.814, 7.0], [0.0, 9.61, 7.0], [0.0, 6.407, 7.0]]}, "structure_after_dft": {"cell_A": [[3.237, 0.0, 0.0], [0.0, 22.424, 0.0], [0.0, 0.0, 27.483]], "symbols": ["Mo", "S", "Se", "Mo", "S", "Se", "Mo", "S", "Se", "Mo", "S", "Se", "Mo", "S", "Se", "Mo", "S", "Se", "Mo", "S", "Se", "Mo", "S", "Se", "Nb", "Nb", "Nb", "Nb", "Nb", "Nb", "Nb", "C", "C", "C", "C", "C", "C", "C", "Nb", "Nb", "Nb", "Nb", "Nb", "Nb", "Nb", "C", "C", "C", "C", "C", "C", "C", "Nb", "Nb", "Nb", "Nb", "Nb", "Nb", "Nb", "C", "C", "C", "C", "C", "C", "C", "Nb", "Nb", "Nb", "Nb", "Nb", "Nb", "Nb", "C", "C", "C", "C", "C", "C", "C"], "positions_A": [[2.485, 12.137, 18.831], [2.49, 14.08, 20.257], [2.5, 13.903, 17.038], [4.106, 14.927, 18.676], [4.094, 16.898, 20.054], [4.074, 16.661, 16.842], [2.477, 17.724, 18.468], [2.499, 19.668, 19.884], [2.525, 19.513, 16.676], [4.116, 20.541, 18.328], [4.086, 22.423, 19.831], [4.057, 22.421, 16.628], [2.468, 23.374, 18.322], [2.5, 25.179, 19.914], [2.524, 25.328, 16.702], [4.12, 26.188, 18.444], [4.095, 27.943, 20.102], [4.079, 28.176, 16.888], [2.475, 28.982, 18.651], [2.491, 30.758, 20.292], [2.499, 30.938, 17.074], [4.11, 31.768, 18.817], [4.103, 33.629, 20.362], [4.097, 33.634, 17.144], [-0.054, 19.225, 13.706], [0.036, 16.025, 13.7], [-0.009, 12.819, 13.695], [-0.015, 9.606, 13.695], [0.039, 6.398, 13.699], [-0.056, 3.197, 13.707], [0.064, -0.002, 13.703], [1.617, 20.823, 13.805], [1.624, 17.625, 13.811], [1.613, 14.421, 13.821], [1.626, 11.213, 13.827], [1.613, 8.003, 13.825], [1.623, 4.797, 13.815], [1.618, 1.597, 13.806], [1.618, 20.822, 11.549], [1.618, 17.619, 11.549], [1.618, 14.416, 11.549], [1.618, 11.212, 11.549], [1.618, 8.009, 11.549], [1.618, 4.805, 11.549], [1.618, 1.602, 11.549], [0.0, 0.0, 11.65], [0.0, 19.221, 11.65], [0.0, 16.017, 11.65], [0.0, 12.814, 11.65], [0.0, 9.61, 11.65], [0.0, 6.407, 11.65], [0.0, 3.204, 11.65], [0.0, 0.0, 9.441], [0.0, 19.221, 9.441], [0.0, 16.017, 9.441], [0.0, 12.814, 9.441], [0.0, 9.61, 9.441], [0.0, 6.407, 9.441], [0.0, 3.204, 9.441], [1.618, 1.602, 9.322], [1.618, 20.822, 9.322], [1.618, 17.619, 9.322], [1.618, 14.416, 9.322], [1.618, 11.212, 9.322], [1.618, 8.009, 9.322], [1.618, 4.805, 9.322], [1.618, 1.602, 7.292], [1.618, 20.822, 7.292], [1.618, 17.619, 7.292], [1.618, 14.416, 7.292], [1.618, 11.212, 7.292], [1.618, 8.009, 7.292], [1.618, 4.805, 7.292], [0.0, 3.204, 7.138], [0.0, 0.0, 7.138], [0.0, 19.221, 7.138], [0.0, 16.017, 7.138], [0.0, 12.814, 7.138], [0.0, 9.61, 7.138], [0.0, 6.407, 7.138]]}}, {"contact_thickness": "5 planes", "contact_strains": [0.0229, 0.0125], "area_A2": 72.58, "weight": 0.5, "values": {"electron_barrier_eV": 0.381, "hole_barrier_eV": 1.566, "work_function_of_slab_underside_eV": 3.783, "vacuum_level_change_on_adding_sheet_eV": 0.977, "rigid_work_of_separation_J_per_m2": 0.673, "spacing_between_outer_planes_A": 3.046}, "largest_force_eV_per_A": 0.034, "structure_from_learned_potential": {"cell_A": [[3.237, 0.0, 0.0], [0.0, 22.424, 0.0], [0.0, 0.0, 29.713]], "symbols": ["Mo", "S", "Se", "Mo", "S", "Se", "Mo", "S", "Se", "Mo", "S", "Se", "Mo", "S", "Se", "Mo", "S", "Se", "Mo", "S", "Se", "Mo", "S", "Se", "Nb", "Nb", "Nb", "Nb", "Nb", "Nb", "Nb", "C", "C", "C", "C", "C", "C", "C", "Nb", "Nb", "Nb", "Nb", "Nb", "Nb", "Nb", "C", "C", "C", "C", "C", "C", "C", "Nb", "Nb", "Nb", "Nb", "Nb", "Nb", "Nb", "C", "C", "C", "C", "C", "C", "C", "Nb", "Nb", "Nb", "Nb", "Nb", "Nb", "Nb", "C", "C", "C", "C", "C", "C", "C", "Nb", "Nb", "Nb", "Nb", "Nb", "Nb", "Nb", "C", "C", "C", "C", "C", "C", "C"], "positions_A": [[2.529, 12.137, 21.173], [2.533, 14.054, 22.647], [2.541, 13.942, 19.429], [4.152, 14.93, 21.074], [4.144, 16.87, 22.515], [4.136, 16.714, 19.302], [2.525, 17.732, 20.935], [2.534, 19.655, 22.395], [2.548, 19.543, 19.174], [4.154, 20.54, 20.832], [4.138, 22.418, 22.356], [4.125, 22.416, 19.142], [2.518, 23.361, 20.827], [2.534, 25.184, 22.414], [2.547, 25.291, 19.194], [4.156, 26.171, 20.915], [4.141, 27.965, 22.544], [4.136, 28.122, 19.332], [2.522, 28.973, 21.057], [2.533, 30.782, 22.668], [2.541, 30.897, 19.452], [4.154, 31.766, 21.164], [4.147, 33.629, 22.713], [4.146, 33.633, 19.5], [-0.027, 19.224, 15.842], [0.016, 16.021, 15.838], [-0.008, 12.818, 15.841], [-0.01, 9.607, 15.841], [0.016, 6.403, 15.838], [-0.027, 3.2, 15.841], [0.027, -0.001, 15.839], [1.615, 20.822, 16.023], [1.619, 17.622, 16.029], [1.61, 14.419, 16.039], [1.62, 11.21, 16.041], [1.61, 8.001, 16.04], [1.619, 4.797, 16.033], [1.615, 1.597, 16.025], [1.618, 20.822, 13.726], [1.618, 17.619, 13.726], [1.618, 14.416, 13.726], [1.618, 11.212, 13.726], [1.618, 8.009, 13.726], [1.618, 4.805, 13.726], [1.618, 1.602, 13.726], [0.0, 0.0, 13.778], [0.0, 19.221, 13.778], [0.0, 16.017, 13.778], [0.0, 12.814, 13.778], [0.0, 9.61, 13.778], [0.0, 6.407, 13.778], [0.0, 3.204, 13.778], [0.0, 0.0, 11.518], [0.0, 19.221, 11.518], [0.0, 16.017, 11.518], [0.0, 12.814, 11.518], [0.0, 9.61, 11.518], [0.0, 6.407, 11.518], [0.0, 3.204, 11.518], [1.618, 1.602, 11.517], [1.618, 20.822, 11.517], [1.618, 17.619, 11.517], [1.618, 14.416, 11.517], [1.618, 11.212, 11.517], [1.618, 8.009, 11.517], [1.618, 4.805, 11.517], [1.618, 1.602, 9.317], [1.618, 20.822, 9.317], [1.618, 17.619, 9.317], [1.618, 14.416, 9.317], [1.618, 11.212, 9.317], [1.618, 8.009, 9.317], [1.618, 4.805, 9.317], [0.0, 3.204, 9.254], [0.0, 0.0, 9.254], [0.0, 19.221, 9.254], [0.0, 16.017, 9.254], [0.0, 12.814, 9.254], [0.0, 9.61, 9.254], [0.0, 6.407, 9.254], [0.0, 3.204, 7.2], [0.0, 0.0, 7.2], [0.0, 19.221, 7.2], [0.0, 16.017, 7.2], [0.0, 12.814, 7.2], [0.0, 9.61, 7.2], [0.0, 6.407, 7.2], [1.618, 4.805, 7.0], [1.618, 1.602, 7.0], [1.618, 20.822, 7.0], [1.618, 17.619, 7.0], [1.618, 14.416, 7.0], [1.618, 11.212, 7.0], [1.618, 8.009, 7.0]]}, "structure_after_dft": {"cell_A": [[3.237, 0.0, 0.0], [0.0, 22.424, 0.0], [0.0, 0.0, 29.713]], "symbols": ["Mo", "S", "Se", "Mo", "S", "Se", "Mo", "S", "Se", "Mo", "S", "Se", "Mo", "S", "Se", "Mo", "S", "Se", "Mo", "S", "Se", "Mo", "S", "Se", "Nb", "Nb", "Nb", "Nb", "Nb", "Nb", "Nb", "C", "C", "C", "C", "C", "C", "C", "Nb", "Nb", "Nb", "Nb", "Nb", "Nb", "Nb", "C", "C", "C", "C", "C", "C", "C", "Nb", "Nb", "Nb", "Nb", "Nb", "Nb", "Nb", "C", "C", "C", "C", "C", "C", "C", "Nb", "Nb", "Nb", "Nb", "Nb", "Nb", "Nb", "C", "C", "C", "C", "C", "C", "C", "Nb", "Nb", "Nb", "Nb", "Nb", "Nb", "Nb", "C", "C", "C", "C", "C", "C", "C"], "positions_A": [[2.513, 12.133, 21.023], [2.518, 14.076, 22.446], [2.529, 13.897, 19.229], [4.134, 14.921, 20.866], [4.118, 16.891, 22.242], [4.093, 16.653, 19.031], [2.5, 17.715, 20.657], [2.528, 19.662, 22.069], [2.558, 19.504, 18.866], [4.145, 20.536, 20.516], [4.104, 22.425, 22.014], [4.068, 22.415, 18.818], [2.483, 23.375, 20.505], [2.528, 25.186, 22.09], [2.556, 25.328, 18.88], [4.15, 26.193, 20.619], [4.12, 27.946, 22.277], [4.101, 28.182, 19.064], [2.499, 28.983, 20.828], [2.52, 30.754, 22.475], [2.529, 30.944, 19.258], [4.14, 31.766, 21.004], [4.132, 33.624, 22.552], [4.125, 33.634, 19.336], [-0.098, 19.226, 15.966], [0.063, 16.026, 15.952], [-0.012, 12.82, 15.946], [-0.03, 9.605, 15.946], [0.072, 6.398, 15.951], [-0.101, 3.197, 15.967], [0.118, -0.001, 15.96], [1.616, 20.82, 16.063], [1.631, 17.622, 16.068], [1.604, 14.419, 16.078], [1.637, 11.212, 16.083], [1.605, 8.002, 16.082], [1.629, 4.797, 16.072], [1.618, 1.596, 16.064], [1.618, 20.822, 13.837], [1.618, 17.619, 13.837], [1.618, 14.416, 13.837], [1.618, 11.212, 13.837], [1.618, 8.009, 13.837], [1.618, 4.805, 13.837], [1.618, 1.602, 13.837], [0.0, 0.0, 13.848], [0.0, 19.221, 13.848], [0.0, 16.017, 13.848], [0.0, 12.814, 13.848], [0.0, 9.61, 13.848], [0.0, 6.407, 13.848], [0.0, 3.204, 13.848], [0.0, 0.0, 11.614], [0.0, 19.221, 11.614], [0.0, 16.017, 11.614], [0.0, 12.814, 11.614], [0.0, 9.61, 11.614], [0.0, 6.407, 11.614], [0.0, 3.204, 11.614], [1.618, 1.602, 11.614], [1.618, 20.822, 11.614], [1.618, 17.619, 11.614], [1.618, 14.416, 11.614], [1.618, 11.212, 11.614], [1.618, 8.009, 11.614], [1.618, 4.805, 11.614], [1.618, 1.602, 9.401], [1.618, 20.822, 9.401], [1.618, 17.619, 9.401], [1.618, 14.416, 9.401], [1.618, 11.212, 9.401], [1.618, 8.009, 9.401], [1.618, 4.805, 9.401], [0.0, 3.204, 9.372], [0.0, 0.0, 9.372], [0.0, 19.221, 9.372], [0.0, 16.017, 9.372], [0.0, 12.814, 9.372], [0.0, 9.61, 9.372], [0.0, 6.407, 9.372], [0.0, 3.204, 7.293], [0.0, 0.0, 7.293], [0.0, 19.221, 7.293], [0.0, 16.017, 7.293], [0.0, 12.814, 7.293], [0.0, 9.61, 7.293], [0.0, 6.407, 7.293], [1.618, 4.805, 7.133], [1.618, 1.602, 7.133], [1.618, 20.822, 7.133], [1.618, 17.619, 7.133], [1.618, 14.416, 7.133], [1.618, 11.212, 7.133], [1.618, 8.009, 7.133]]}}], "notes_on_the_results": {"notes": ["in the first cell, the atoms of the sheet's lowest plane lie from 2.87 to 3.39 Å over the contact's top plane, and the barriers are means over places that differ by up to 0.16 eV", "in the second cell, the atoms of the sheet's lowest plane lie from 2.80 to 3.32 Å over the contact's top plane, and the barriers are means over places that differ by up to 0.17 eV", "the sheet is polar, so its ionisation energy and affinity are those of the side that faces the contact; on the free sheet's far side the vacuum level differs from that side's by +0.74 eV, in r²SCAN", "some of the sheet's atoms lie about a bond's length from the contact's, so mixed states may lie in its gap"]}, "run_times": ["starting structure from the learned potential PET-MAD, 2 runs (80 to 94 atoms): 60 to 84 s each on 16 vCPUs (AMD EPYC).", "r²SCAN+rVV10 relaxation in our DFT code, 2 runs (80 to 94 atoms): 1,186 to 1,231 s each on 16 vCPUs (AMD EPYC, Intel Xeon).", "r²SCAN+rVV10 single point in our DFT code, 2 runs (80 to 94 atoms): 99 to 153 s each on 60 vCPUs (AMD EPYC, Intel Xeon).", "r²SCAN+rVV10 single points on the whole and its two parts in our DFT code, 2 runs (80 to 94 atoms): 294 to 427 s each on 16 vCPUs (AMD EPYC, Intel Xeon)."]}